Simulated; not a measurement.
{"formula": "Sr2Au2Bi3", "space_group": "C2/m", "property": "relaxed structure and formation energy", "method": {"name": "r²SCAN+rVV10", "program": "our DFT code"}, "notes": ["A learned potential took the relaxation's first steps, and DFT finished it. No distortion of lower symmetry was looked for, except any that an order of spins or orbitals brings, so the crystal may be unstable against one.", "The values with spin–orbit coupling rest on a further run, with no atom moved. All the others leave it out. In our tests on six compounds, our DFT code and VASP differed by 0.01 eV per atom on average in the coupling's effect on the formation energy.", "The hull is built from a list of measured and predicted phases of these elements, in the same method. Most of those were relaxed by a learned potential and then loosely by DFT, which in a few left the potential's cell as it was.", "In our tests the cohesive energies of 22 transition metals missed by 0.4 eV per atom on average, and a compound carries its elements' errors in proportion.", "Without spin–orbit coupling, which lowers free atoms of Tl, Pb, Bi and Po, the cohesive energy is too high.", "The states at the Fermi level are averaged over about 0.1 eV.", "A label such as Bi1 counts that element's sites, in the structure's order.", "The formation energy is relative to fcc Sr (ferromagnetic in r²SCAN+rVV10, unlike the real metal; the moments lower that metal by about 8 meV per Sr atom), fcc Au and rhombohedral Bi.", "Our list of phases has no other structure of this formula, so none was compared."], "structure": {"cell": {"a": 11.623, "b": 4.601, "c": 8.009, "beta": 110.5}, "sites": [["Sr", "4i", 0.3595, 0, 0.2046], ["Au", "4i", 0.335, 0, 0.7781], ["Bi", "2a", 0, 0, 0], ["Bi", "4i", 0.1154, 0, 0.4475]], "relaxed_in": "r²SCAN+rVV10", "before_relaxation": {"source": "a calculated one from the Alexandria database", "space_group": "C2/m", "cell": {"a": 11.683, "b": 4.713, "c": 8.12, "beta": 110.54}, "sites": [["Sr", "4i", 0.3602, 0, 0.2057], ["Au", "4i", 0.3348, 0, 0.7827], ["Bi", "2a", 0, 0, 0], ["Bi", "4i", 0.1165, 0, 0.4469]]}}, "values": {"formation_energy_eV_per_atom": -0.605, "energy_above_hull_meV_per_atom": 106, "cohesive_energy_eV_per_atom": 3.34, "band_gap_eV": 0.0, "states_at_fermi_level_per_eV_per_atom": 0.27, "unenhanced_sommerfeld_coefficient_mJ_per_K2_per_mol_of_atoms": 0.64, "density_g_per_cm3": 9.9, "volume_Å3_per_atom": 28.65, "magnetic_order": "none", "formation_energy_with_spin_orbit_eV_per_atom": -0.593, "band_gap_with_spin_orbit_eV": 0.0, "states_at_fermi_level_with_spin_orbit_per_eV_per_atom": 0.28, "dimensions_of_bonding": 3, "is_polar": false, "nearest_neighbours_Å": {"Au–Bi": 2.97, "Sr–Au": 3.26}, "neighbours": {"Sr": "4 Au (2 at 3.26, 1 at 3.33 and 1 at 3.50 Å) and 8 Bi at 3.54 to 3.96 Å", "Au": "5 Bi (1 at 2.97, 2 at 3.10 and 2 at 3.12 Å) and 4 Sr (2 at 3.26, 1 at 3.33 and 1 at 3.50 Å)", "Bi1": "4 Au at 3.12 Å, 2 Bi at 3.36 Å and 6 Sr (4 at 3.54 and 2 at 3.92 Å)", "Bi2": "3 Au (1 at 2.97 and 2 at 3.10 Å), 4 Bi (1 at 3.08, 1 at 3.36 and 2 at 3.73 Å) and 4 Sr (2 at 3.55 and 2 at 3.72 Å) [1 more Sr at 3.96 Å]"}, "lowest_mixture_of_other_formulas": [{"formula": "SrAuBi", "space_group": "P6_3/mmc", "share_of_atoms": 0.857, "formation_energy_eV_per_atom": -0.83}, {"formula": "Bi", "share_of_atoms": 0.143}], "energy_above_that_mixture_meV_per_atom": 106}, "notes_on_the_results": {"notes": ["No moments survive from a start with parallel spins."], "on_the_method": {"known_error": "On compounds with a large volume per atom in our tests, it missed measured formation enthalpies by 0.06 eV per atom and volumes by 1.7% on average. Its competing phases and elements may have used any of our builds. Put on one zero, their energies agreed within 0.13 meV per atom in nine of ten, but about one magnetic run in fifty ended in another state."}}, "run_times": {"relaxation_and_ground_state": ["The learned potential PET-MAD, first guess at the structure, which DFT may not use (7 atoms): 12 s on 4 vCPUs (AMD EPYC).", "Our DFT code, r²SCAN+rVV10 single point, 2 runs (7 atoms): 12 s (50 k-points, spin-polarised) and 13 s (200 k-points, light settings) on 4 vCPUs (AMD EPYC).", "Our DFT code, r²SCAN+rVV10 single point, 2 runs (7 atoms): 9 s (200 k-points, spin-polarised, light settings) and 14 s (480 k-points) on 16 vCPUs (AMD EPYC).", "Our DFT code, r²SCAN+rVV10 relaxation (7 atoms, 192 k-points, 6 steps): 13 s on 16 vCPUs (AMD EPYC).", "Our DFT code, r²SCAN+rVV10 single point with band energies (7 atoms, 240 k-points, bands at 298 k-points): 17 s on 16 vCPUs (AMD EPYC).", "Our DFT code, r²SCAN+rVV10 single point with density of states (7 atoms, 100 k-points, 800-point k-mesh for the density of states): 10 s on 16 vCPUs (AMD EPYC).", "Our DFT code, r²SCAN+rVV10+SOC single point with density of states (7 atoms, 100 k-points, 800-point k-mesh for the density of states): 28 s on 16 vCPUs (AMD EPYC).", "Together these used 27 vCPU-minutes."]}}